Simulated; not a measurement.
{"formula": "SrV7O12", "space_group": "C2/m", "property": "lattice thermal conductivity", "of": {"temperature_K": 300}, "method": {"name": "harmonic phonons by finite displacements in r²SCAN+U", "program": "Our DFT code for the forces and phonopy 4.13 for the interpolation, with our own scripts for the force constants and sums", "known_error": "In our tests of r²SCAN, 11 of 136 crystals with a measured structure had an imaginary mode, and in 7 crystals whose lowest mode was at 20i to 73i cm⁻¹, VASP's lay within 9 cm⁻¹ of it."}, "notes": ["The electrons are smeared by 0.15 eV, which weakens any anomaly that comes from the Fermi surface.", "r²SCAN can invent an imaginary mode in a magnetic metal: in our test it gave a stable ferromagnet (hcp Co) a large one, in two programs.", "The k-points can move a metal's low modes far: in our tests a denser mesh raised one by half in one metal, and made a large imaginary one real in another.", "Wavevectors q are in the reciprocal axes of the conventional cell.", "The remaining notes are on the crystal's structure and ground state.", "r²SCAN+U can choose the wrong magnetic order, or give one to a crystal that really has none.", "With a U, an order of the d orbitals can distort a crystal far more than it really does."], "caution": "Some of these results are doubtful; see the notes after them.", "values": {"conductivity_W_per_m_K": null}, "structure": {"cell": {"a": 10.556, "b": 7.486, "c": 7.453, "beta": 134.84}, "sites": [["Sr", "2a", 0, 0, 0], ["V", "2b", 0, 0.5, 0], ["V", "2c", 0, 0, 0.5], ["V", "2d", 0, 0.5, 0.5], ["V", "4e", 0.25, 0.25, 0], ["V", "4f", 0.25, 0.25, 0.5], ["O", "4i", 0.1804, 0, 0.4893], ["O", "4i", 0.1872, 0, 0.8748], ["O", "8j", 0.0079, 0.3111, 0.191], ["O", "8j", 0.1895, 0.3171, 0.6917]], "relaxed_in": "r²SCAN+U (U = 1 eV on V)", "starting_structure": "a guess, made by putting other elements into another crystal's structure, and relaxing or resizing it with learned potentials"}, "ground_state": {"method": "r²SCAN+U", "program": "our DFT code", "energy_above_hull_meV_per_atom": 108, "magnetic_order": "ferromagnetic"}, "notes_on_the_results": {"notes": ["No conductivity was calculated, since the Boltzmann equation needs every phonon to be real.", "The imaginary modes weren't calculated again with more k-points, although too few can make one where the bands are steep.", "There are imaginary modes at 5 of the 6 wavevectors that were calculated. The lowest calculated mode is 401i cm⁻¹ at q = (0, 0, 1/2). It has 93% of its kinetic energy on O. O moves furthest. So the crystal, as calculated, would distort at 0 K.", "Its d or f orbitals are ordered, and how its modes split depends on which of their states the search found.", "The remaining notes are on the crystal's structure and ground state.", "The crystal's relaxation began in space group Im-3 with 20 atoms in the primitive cell, and didn't keep that symmetry.", "The crystal comes out as a metal with its U, which suits insulators: a U favours moments, and an order of charges or orbitals that would open a gap can be missed."]}, "run_times": {"this_property": ["Our DFT code, r²SCAN+U single point, 162 runs (spin-polarised): from 41 s (20 atoms, 6×6×6 k-mesh) to 5.0 min (40 atoms, 108 k-points) on 16 vCPUs (AMD EPYC), summing to 8.8 h.", "phonopy, phonon spectrum and thermal properties from given force constants (20 atoms): 2 s on 4 vCPUs (AMD EPYC).", "phonopy, phonon density of states from given force constants (20 atoms): 1 s on 4 vCPUs (AMD EPYC).", "Together these used 141 vCPU-hours."]}}